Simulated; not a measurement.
{"formula": "Ca3Al2Si3O12", "space_group": "Ia-3d", "property": "the electronic and static permittivities, Born charges and optical vibrations at Γ", "method": {"name": "the dielectric response, starting from the crystal as relaxed in RPBE", "program": "our DFT code", "run_in": "RPBE", "as_run": ["Our DFT code calculated the response to a field and the vibrations at Γ by perturbation theory in RPBE, for the relaxed crystal."], "by_quantity": ["birefringence: RPBE, of the electrons alone, at long wavelengths; in size", "refractive index: RPBE, of the electrons alone, at long wavelengths"], "in_general": "Perturbation theory gives the electronic permittivity and, except in most magnets, the Born charges. Where it can't take the ground state's functional, another stands in. Harmonic vibrations give the ions' part. Against measurements, r²SCAN's electronic permittivity was typically 5% off (HSE06's 2%), at worst 31% high or 66% low, and the top frequency 3%. Across 120 crystals, r²SCAN's static permittivity was typically 4% off below 20, and 21% above. Our DFT code gives the electrons' response and force constants. A repeat uses VASP. Our own scripts take slopes where runs give only forces or Berry phases, impose symmetry and sum rules, find the modes, and apply Gonze and Lee's formulas."}, "notes": ["Our DFT code calculated the response to a field and the vibrations at Γ by perturbation theory in RPBE, for the relaxed crystal."], "structure": {"cell": {"a": 12.077}, "sites": [["Ca", "24c", 0.125, 0, 0.25], ["Al", "16a", 0, 0, 0], ["Si", "24d", 0.375, 0, 0.25], ["O", "96h", 0.038, 0.044, 0.6516]], "relaxed_in": "RPBE", "starting_structure": "a measured one from the Crystallography Open Database"}, "values": {"electronic_permittivity": 3.21, "static_permittivity": 10.2, "refractive_index": 1.791, "birefringence": 0, "lowest_optical_vibration_at_Γ_in_cm⁻¹": 132, "highest_vibration_at_Γ_without_the_longitudinal_shift_in_cm⁻¹": 944, "highest_vibration_at_Γ_with_the_longitudinal_shift_in_cm⁻¹": 944}, "notes_on_the_results": {"notes": ["Electronic permittivity ε∞, with the ions held: 3.21. Well below the gap and above the vibrations, the mean gives a refractive index of 1.791.", "Born charges in e, as means over directions: Ca +2.43 (principal values +2.08, +2.46 and +2.74), Al +3.23 (principal values +2.85, +3.43 and +3.43), Si +3.13, O −1.93 (principal values −2.54, −1.68 and −1.56).", "Static permittivity, with the ions free and the cell held: 10.2. Of the 7.04 that the ions add to the mean, 2.29 comes from the vibration at 397 cm⁻¹ (kinetic energy 54% Al, 30% O and 14% Ca), 1.22 from that at 352 cm⁻¹ (48% Al and 43% O) and 0.75 from that at 164 cm⁻¹ (39% O, 35% Ca, 14% Al and 12% Si). The lowest vibration that adds 0.1 or more is at 132 cm⁻¹ (78% Ca, 11% O and 11% Al), and adds 0.61. The polar vibrations' mean frequency, weighted by what each adds and taken over inverse squares, is 250 cm⁻¹.", "Optical vibrations at Γ, without the longitudinal shift, run from 132 to 944 cm⁻¹, and number 237. The lowest one's kinetic energy is 78% Ca, 11% O and 11% Al, and the highest one's 60% O and 40% Si. With the field that a long polar wave brings, the polar vibrations reach 936 cm⁻¹ at most, so the highest frequency is still the 944 of one that isn't polar."]}, "run_times": {"this_calculation": ["Our DFT code, RPBE DFPT Γ-point phonons, permittivity and Born charges with their ground state (80 atoms, 3×3×3 k-mesh, 3×3×3 k-mesh for the density and further k-points of its own for the field's response): 11 min on 16 vCPUs (AMD EPYC)."]}}